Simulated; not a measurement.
{"formula": "MgGa2S4", "space_group": "C2/c", "property": "Bader charges", "method": {"name": "r²SCAN, with Bader's analysis of the density", "program": "our DFT code", "known_error": "In our tests on over 100 crystals, our DFT code's and VASP's mean charges of an element differed by 0.01 e in the median, and by about 0.3 e at most, in perchlorates, where our DFT code's match a calculation with all the electrons."}, "notes": ["Sites are numbered by element in the order of the structure's list, and are given only where an element's atoms differ by 0.05 e or more.", "A Bader charge is not an oxidation state: in a salt it's usually smaller, and in an alloy it also counts how the atoms share the space.", "Our own script averages the atoms' charges, and gives any maximum of the density on a bond between two like atoms of a non-metal or metalloid to those atoms.", "The remaining notes are on the crystal's structure and ground state.", "The gap in r²SCAN is typically 20 to 30% too narrow, by our tests."], "caution": "The crystal's structure or ground state is in some doubt; see the notes after the results.", "values": {"mean_charges_e": {"Mg": 1.71, "Ga": 1.33, "S": -1.09}, "charges_of_unlike_sites_e": {"S1": -1.3, "S2": -1.3, "S3": -1.03, "S4": -1.13, "S5": -0.88, "S6": -0.89}, "mean_basin_volumes_Å3": {"Mg": 5.8, "Ga": 12.5, "S": 29.1}}, "structure": {"cell": {"a": 12.861, "b": 22.63, "c": 6.411, "beta": 108.52}, "sites": [["Mg", "4e", 0, 0.044, 0.25], ["Mg", "4e", 0, 0.2188, 0.25], ["Mg", "4e", 0, 0.8699, 0.25], ["Ga", "8f", 0.1859, 0.2996, 0.8546], ["Ga", "8f", 0.2107, 0.3748, 0.3838], ["Ga", "8f", 0.215, 0.4597, 0.8849], ["S", "8f", 0.1061, 0.0442, 0.9802], ["S", "8f", 0.1078, 0.1325, 0.4803], ["S", "8f", 0.117, 0.3025, 0.4894], ["S", "8f", 0.1281, 0.217, 0.9959], ["S", "8f", 0.13, 0.3821, 0.0029], ["S", "8f", 0.1384, 0.4594, 0.5022]], "relaxed_in": "r²SCAN", "starting_structure": "a calculated one from the Materials Project"}, "ground_state": {"method": "r²SCAN", "program": "our DFT code", "energy_above_hull_meV_per_atom": 0, "magnetic_order": "none"}, "notes_on_the_results": {"notes": ["The remaining notes are on the crystal's structure and ground state.", "Only estimates put some other structures of this formula higher, so one may still be lower. They rest partly on a stored DFT result in ABINIT's r²SCAN, shifted by a fit to the scale of our DFT code's r²SCAN, and partly on a structure that a learned potential relaxed, and DFT didn't."]}, "run_times": {"this_property": ["Our DFT code, r²SCAN single point with Bader charges (42 atoms, 45 k-points): 27 s on 16 vCPUs (AMD EPYC)."]}}